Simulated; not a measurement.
{"formula": "Sr2Mn2OSe2F2", "space_group": "I4/mmm", "property": "electric field gradients and quadrupole couplings", "method": {"name": "r²SCAN", "program": "dft", "known_error": "In our tests on 74 crystals, none a known magnet or with a U, 83 quadrupole couplings lay typically 10% from the measured ones, but small ones can be far off, and in four salts with nearly degenerate d orbitals Fe's Mössbauer splittings were mostly 1.6 to 3 times too large."}, "notes": ["The gradients are for atoms at rest. Vzz is the tensor's principal value of largest size. A coupling is the size of eQVzz/h, for the isotope's tabulated quadrupole moment Q (Stone, IAEA, INDC(NDS)-0833, 2021).", "The gradients are those of the magnetic state, whose order, uneven filling of the orbitals or slight distortion can give a site a gradient or an asymmetry that the structure's symmetry forbids. Where it makes a site's atoms differ, the largest is given. An NQR line leaves out the hyperfine field of that order, which would split it.", "The remaining notes are on the crystal's structure and ground state.", "r²SCAN can choose the wrong magnetic order, or give one to a crystal that really has none."], "caution": "The crystal's structure or ground state is in some doubt; see the notes after the results.", "values": {"sites": {"Sr": {"Vzz_1e21_V_per_m2": 2.51, "asymmetry": 0.0, "isotope": "87Sr", "quadrupole_coupling_size_MHz": 18.5, "highest_NQR_line_MHz": 3.09}, "Mn": {"Vzz_1e21_V_per_m2": -7.93, "asymmetry": 0.03, "Vzz_axis": "at right angles to c (towards a neighbouring O)", "isotope": "55Mn", "quadrupole_coupling_size_MHz": 63.3, "highest_NQR_line_MHz": 19.0}, "O": {"Vzz_1e21_V_per_m2": -4.64, "asymmetry": 0.0, "isotope": "17O", "quadrupole_coupling_size_MHz": 2.87, "highest_NQR_line_MHz": 0.862}, "Se": {"Vzz_1e21_V_per_m2": 1.23, "asymmetry": 0.0}, "F": {"Vzz_1e21_V_per_m2": 0.4, "asymmetry": 0.0}}}, "structure": {"cell": {"a": 4.128, "c": 18.972}, "sites": [["Sr", "4e", 0, 0, 0.1767], ["Mn", "4c", 0, 0.5, 0], ["O", "2a", 0, 0, 0], ["Se", "4e", 0, 0, 0.4002], ["F", "4d", 0, 0.5, 0.25]], "relaxed_in": "r²SCAN", "starting_structure": "a calculated one from the Materials Cloud three-dimensional crystals database, as copied in the data set Massive Atomic Diversity"}, "ground_state": {"method": "r²SCAN", "program": "dft", "energy_above_hull_meV_per_atom": 0, "magnetic_order": "antiferromagnetic"}, "notes_on_the_results": {"notes": ["Among the atoms of Mn, Vzz lies along 2 different directions.", "By Löwdin's projections, Mn's d orbitals hold 5.35 electrons, and dxy + dx²−y² − (dxz + dyz)/2 − dz² is −0.01, with z along the axis of Vzz. These counts move charge from anions to cations, so they compare only between sites with like neighbours, and to about 0.03 electron. A positive imbalance makes Vzz more positive, but uneven p orbitals, which aren't counted, often outweigh it.", "The remaining notes are on the crystal's structure and ground state.", "Without a U, the gap in r²SCAN of a compound with moments on an open d shell can be several times too narrow."]}, "run_times": {"this_property": ["r²SCAN single point with electric field gradients (9 atoms, 243 k-points, spin-polarised): 36 s on 4 vCPUs (AMD EPYC).", "r²SCAN single point (9 atoms, 243 k-points, spin-polarised): 42 s on 4 vCPUs (AMD EPYC).", "Together these used 5.2 vCPU-minutes."]}}